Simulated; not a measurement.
{"formula": "CuBe2GaTe4", "space_group": "I-42m", "property": "effective masses", "method": {"name": "r²SCAN+rVV10 without spin–orbit coupling or phonons, as the bare bands' conductivity masses, averaged over each edge's carriers at 300 K", "program": "The DFT code and BoltzTraP2 26.3.1", "known_error": "In our tests against HSE06 with spin–orbit coupling, r²SCAN's mean masses were 8% off for the electrons of 12 semiconductors and 13% off for the holes of nine, which were mostly too light."}, "notes": ["A carrier's mass is the harmonic mean over directions.", "The distance to the next band is the least at one k-point, among the states within 0.1 eV of the edge.", "Spin–orbit coupling on its heavy atoms can change the masses markedly.", "Spin–orbit coupling splits a degenerate valence top, and can make the holes' density-of-states mass lighter.", "Coordinates of k are in the reciprocal axes of the conventional cell.", "The remaining notes are on the crystal's structure and ground state.", "r²SCAN+rVV10 puts Cu's and Ag's filled d levels too high, so such a compound's gap is typically 0.6 to 1.1 eV too narrow, and can close.", "With spin–orbit coupling a gap in r²SCAN+rVV10 is usually too narrow, so it needn't be nearer the real one than the gap without."], "values": {"electron_mass_mₑ": 0.37, "electron_masses_by_direction_mₑ": {"in the ab plane": 0.41, "along c": 0.3}, "electron_density_of_states_mass_mₑ": 0.35, "effective_density_of_conduction_states_at_300_K_per_cm3": 5.3e+18, "conduction_bottom_at": "zone-boundary point k = (0, 0, 1)", "distance_to_the_next_conduction_band_eV": 0.79, "hole_mass_mₑ": 0.4, "hole_masses_by_direction_mₑ": {"in the ab plane": 0.38, "along c": 0.47}, "hole_density_of_states_mass_mₑ": 0.92, "effective_density_of_valence_states_at_300_K_per_cm3": 2.2e+19, "valence_top_at": "Γ", "distance_to_the_next_valence_band_eV": 0.0}, "structure": {"cell": {"a": 5.816, "c": 11.635}, "sites": [["Cu", "2a", 0, 0, 0], ["Be", "4d", 0, 0.5, 0.25], ["Ga", "2b", 0, 0, 0.5], ["Te", "8i", 0.2443, 0.2443, 0.1332]], "relaxed_in": "r²SCAN+rVV10", "starting_structure": "a calculated one, made by putting other elements into a structure from the Materials Project or the Crystallography Open Database and relaxing it with the learned potential PET-OMat"}, "ground_state": {"method": "r²SCAN+rVV10", "program": "dft", "energy_above_hull_meV_per_atom": 18, "magnetic_order": "none"}, "notes_on_the_results": {"notes": ["Two bands meet at the valence top."]}, "run_times": {"this_property": ["r²SCAN+rVV10 single point with band energies (8 atoms, 75 k-points, bands at 30 k-points): 17 s on 4 vCPUs (AMD EPYC).", "r²SCAN+rVV10 single point with band energies, 5 runs (8 atoms, 75 k-points): from 15 s (bands at 142 k-points) to 40 s (bands at 320 k-points) on 16 vCPUs, summing to 1.9 min.", "BoltzTraP2, band interpolation and Boltzmann transport (8 atoms, 4 bands, 631 irreducible k-points): 14 s on 4 vCPUs (Intel Xeon).", "Together these used 32 vCPU-minutes."]}}